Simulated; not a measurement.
{"formula": "ScInS2", "space_group": "R-3m", "property": "point defect", "of": {"defect": "Mg on Sc's site"}, "method": {"name": "HSE06 supercell at one k-point, with the atoms held where r²SCAN left them after a search in PBEsol, and corrected for its size", "program": "VASP 6.6.1, with our DFT code for the band gap and the permittivities, and pydefect 0.10.1 for the correction"}, "notes": ["Charges from +1 to −1 were calculated, in a supercell of 48 atoms whose images lie 10.8 Å apart. There, at one mean-value k-point, away from Γ, VASP relaxed nine defect structures with PBEsol, and then, with r²SCAN, the best at each charge that the defect held. A relaxation stops, often at its first step in the second functional, once it is predicted to gain under 4 meV more in the first or 8 meV in the second, and that gain is counted. One that runs out of steps may have up to 50 meV left. The size correction (after Kumagai and Oba) uses a static permittivity of 44 to 119 by axis.", "Only the nearest neighbours are listed, so longer bonds may be left out.", "A shallow level's depth isn't the hybrid's own, since the model takes its mass and permittivity from the study in r²SCAN."], "caution": "Some of these results are doubtful; see the notes after them.", "structure": {"cell": {"a": 3.753, "c": 22.289}, "sites": [["Sc", "3a", 0, 0, 0], ["In", "3b", 0, 0, 0.5], ["S", "6c", 0, 0, 0.2691]], "relaxed_in": "r²SCAN", "starting_structure": "a calculated one from the Alexandria database"}, "values": {"host_band_gap_eV": 0.83, "stable_charges": [0, -1], "transition_levels": [{"charges": "0/-1", "above_valence_band_eV": 0.0, "below_conduction_band_eV": 0.83, "kind": "shallow acceptor"}]}, "ground_state": {"method": "r²SCAN", "program": "our DFT code", "energy_above_hull_meV_per_atom": 49, "magnetic_order": "none"}, "notes_on_the_results": {"notes": ["VASP then ran HSE06 on two of the defect's structures and on the perfect cell, with the atoms held. Those are the states that were stable in r²SCAN or might become so, and the hybrid hasn't tested any other charge. The valence-band top is the perfect cell's highest level, moved by r²SCAN's step from its k-point to the true top, and the gap of 0.8 eV is HSE06's by our DFT code.", "As the Fermi level rises through the gap, the defect's charge goes from 0 to −1. (0/−1) is shallow: no deeper state of its hole was found, and a hydrogen-like model with a calculated band mass of 0.31 free-electron masses binds it by under 0.01 eV. No positive state was found to be stable in the gap.", "Counting from the valence-band top, the study from r²SCAN's energies, in the same gap, has (0/−1) shallow, under 0.01 eV from the valence-band top by a hydrogen-like model.", "At a charge of −1, it has 6 S at 2.61 Å, where Sc had 6 S at 2.60 Å.", "In HSE06 some of the charge is in a band at a charge of 0, so that state is left out.", "These further numbers aren't settled. A state at a charge of 0 isn't counted, since some of the charge is in a band. If it is counted, then by HSE06's own states, at 0 and −1, (0/−1) lies 0.41 eV inside the valence band. The energy of so spread a hole depends on the cell. At its one k-point, the perfect crystal's highest filled level lies 0.56 eV below the valence-band top, and the hole gains up to 0.12 eV by exchange with itself.", "The remaining notes are on the crystal's structure and ground state.", "Another structure of this formula, one built by analogy with a form of TlScS₂, in space group P6_3/mmc, lies 7 meV per atom below the crystal.", "At its size, the gap in r²SCAN is typically 20 to 40% too narrow, by our tests, and can be under half the real one."], "on_the_method": {"known_error": "Only two deep acceptors' levels were checked, which were 0.06 and 0.13 eV deeper than measured."}}, "run_times": {"this_property": ["Our DFT code, r²SCAN single point, 2 runs (4 atoms): 4 s (100 k-points) and 4 s (400 k-points) on 4 vCPUs (Intel Xeon).", "Our DFT code, HSE06 single point with band energies (4 atoms, 196 k-points, bands at 2 k-points): 23 s on 16 vCPUs (Intel Xeon).", "Our DFT code, r²SCAN single point with band energies (4 atoms, 256 k-points, bands at 4 k-points): 4 s on 4 vCPUs (Intel Xeon).", "Our DFT code, r²SCAN DFPT Γ-point phonons, permittivity and Born charges with their ground state (4 atoms, 196 k-points, further k-points of its own for the field's response): 45 s on 4 vCPUs (Intel Xeon).", "Our DFT code, r²SCAN DFPT Γ-point phonons with their ground state (4 atoms, 722 k-points): 26 s on 16 vCPUs (Intel Xeon).", "pydefect, finite-size charge corrections, 9 runs: 2 to 3 s each on 4 vCPUs, summing to 23 s.", "Its runs, timed or not, include those on the perfect crystal, and the semilocal search for the defect's structures."]}}